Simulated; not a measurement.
{"material": "amorphous SiO₂/largely crystalline HfO₂ with an oxide layer of 75% Sr and 25% Al", "family": "dipole layers between amorphous silica and largely crystalline hafnia", "design": {"dopant": "Al", "codopant": "Sr", "share": 75}, "added_cations_1e14_per_cm2": {"Al": 1.81, "Sr": 5.44}, "method": "Learned potentials made this structure. NEP89 quenched the two films, and PET-MAD relaxed them, and then, with every mass set to 25 u, melted the middle of the stack at 5000 K, held it at 3200 K for 4.5 ps, cooled it to 1400 K in 9 ps and then to 100 K, and relaxed it. r²SCAN at 500 eV (PAW, Γ point, dipole correction) then relaxed it for up to 12 steps, towards 0.12 eV/Å. Atoms tagged 0 stayed where the potentials put them, and those tagged 2 moved as one body. The undoped stacks' and crystalline oxides' values were calculated beforehand in the DFT code, with the same PAW files. A threshold shift is the vacuum step of a blank, which is the same stack with a layer of HfO₂, less this stack's.", "check_against_measurements": "This method missed its check: for six elements, differences between mean shifts were 0.32 V off, where 0.25 was allowed and predicting no change gives 0.44. That supports a large change's direction, and not its size. The other quantities are unchecked. Measured with Al alone, in other stacks: +40 mV for each 10¹⁴/cm² (Suarez-Segovia et al., IEEE Electron Device Letters), and +0.12 V for 0.56 nm of its oxide (Zheng et al., IEEE Transactions on Electron Devices, 2022). Measured with Sr alone, in other stacks: the most negative of five caps of unknown dose (Kirsch et al., Applied Physics Letters, 2008), whose shifts were 0.25 to 0.6 V in size (Sivasubramani et al., VLSI Symposium 2007).", "limits": "There is no silicon channel, gate metal or fixed charge, and the layer was put at the interface by hand. The potentials have no explicit long-range electrostatics. PET-MAD's energies favour large dipoles more than r²SCAN's do, so it probably exaggerates differences between layers. The slab's free faces can set its gap. The melt's height is fixed by an assumed volume for each oxide, which the added thickness mostly repeats.", "note": "This is one small glass. Its step scatters from glass to glass by 0.6 to 1.2 V, depending on the layer, so only the mean of many is a prediction. A state's shares are as the DFT code divides it among the atoms, and another division would give other shares.", "zero_of_the_shifts": "The blank only adds HfO₂ to HfO₂, which should shift nothing, yet its vacuum step lies 0.26 ± 0.05 V from that of the stack with no layer, for an unknown cause. So the zero of these shifts is unsure by about that much, and those from the blank were mostly more negative than the measured ones.", "threshold_shift_of_all_cells_V": {"mean": -0.864, "standard_error": 0.083, "cells": 128, "mean_from_the_stack_with_no_layer": -0.599}, "r2SCAN": {"vacuum_step_hafnia_less_silica_eV": -1.126, "slab_gap_eV": 3.834, "highest_filled_state_shares": {"O": 0.95, "Si": 0.04, "Hf": 0.0, "Sr": 0.0, "Al": 0.0}, "lowest_empty_state_shares": {"O": 0.4, "Si": 0.0, "Hf": 0.6, "Sr": 0.0, "Al": 0.0}, "threshold_shift_V": 0.378, "largest_force_left_eV_per_angstrom": 0.199, "dopants": {"Al": {"effective_coordination_number": 4.39, "oxygen_bond_angstrom": 1.821, "share_of_its_oxygens_on_Si": 0.11, "share_of_its_oxygens_on_Hf": 0.89}, "Sr": {"effective_coordination_number": 5.01, "oxygen_bond_angstrom": 2.533, "share_of_its_oxygens_on_Si": 0.57, "share_of_its_oxygens_on_Hf": 0.53}}, "Si_O_Si_bridges": 42, "oxygens_on_one_Si": 11, "O_O_bonds": 0}, "structure_from_the_learned_potentials": {"cell_angstrom": [10.5, 10.5, 29.0], "elements": "O Si Si O Si Si O O O O O O O O Si Si O Si O O Si O Si O O O O O O O O O Si Si Si Si O Si O O O O O O O O O Si Si Si O O Si O Si Si Si O O Si O Si O O O O O O O O Si O O O O Hf O Hf Hf O O Hf O O Hf O O O O O O O O O Hf O O O O Hf Hf O Hf Hf Hf O O Hf O Hf O O Hf Hf Hf O Hf O Hf Hf O Hf O O O O O O O O O O O O Hf O O Hf O O Hf Hf O O O O Sr Sr O Sr Al O O O O Sr O Sr Al O Sr", "tags": "00111101010010011110101010000111100000111001111110000100010111100000100121211221211121122222111212121221122221222221121211111112212111122221121211111111111111111", "positions_angstrom": [[3.792, 8.636, 7.72], [7.759, 6.128, 5.987], [9.377, 0.985, 9.279], [5.314, 8.864, 12.721], [10.432, 8.744, 8.922], [2.1, 9.463, 11.125], [2.529, 9.743, 5.791], [4.242, 5.105, 9.901], [0.84, 8.974, 7.594], [9.67, 7.345, 9.044], [9.82, 1.981, 8.123], [0.315, 0.647, 6.103], [0.851, 8.921, 10.223], [5.934, 2.507, 5.697], [5.158, 8.145, 8.462], [7.641, 2.395, 14.731], [8.83, 3.875, 12.02], [3.181, 1.156, 9.159], [4.31, 3.655, 11.905], [5.305, 6.587, 8.079], [1.875, 3.313, 14.124], [7.894, 6.068, 7.598], [4.992, 5.012, 11.332], [7.062, 10.428, 5.651], [9.497, 1.383, 10.747], [6.581, 5.103, 5.539], [7.075, 1.338, 7.849], [5.059, 8.904, 5.414], [7.426, 7.683, 5.578], [5.191, 8.175, 10.078], [3.003, 8.129, 11.463], [7.021, 2.906, 9.852], [7.795, 4.042, 10.743], [0.003, 4.905, 6.126], [1.467, 10.311, 6.876], [2.9, 5.617, 5.92], [6.392, 8.9, 7.719], [5.436, 4.038, 6.004], [1.851, 4.688, 11.381], [4.627, 6.376, 12.139], [6.095, 0.586, 10.445], [0.161, 3.307, 5.973], [8.515, 2.015, 5.8], [6.589, 4.969, 11.32], [1.995, 2.267, 15.343], [1.597, 10.059, 12.478], [2.765, 2.451, 10.072], [9.36, 4.439, 13.474], [6.149, 1.547, 9.221], [7.073, 1.446, 6.23], [10.377, 5.223, 7.725], [4.625, 1.343, 8.428], [3.629, 8.592, 6.084], [8.734, 4.941, 9.782], [6.535, 8.962, 6.08], [9.963, 1.967, 6.503], [4.356, 5.309, 8.344], [2.27, 2.452, 12.737], [9.2, 5.596, 5.405], [2.716, 3.382, 11.419], [3.086, 10.42, 10.228], [4.65, 7.966, 11.609], [9.314, 9.952, 8.85], [1.372, 5.433, 5.452], [4.016, 4.548, 5.333], [2.956, 5.472, 7.546], [5.168, 4.098, 7.62], [2.117, 0.875, 7.95], [0.266, 3.636, 13.821], [3.246, 7.139, 5.512], [9.157, 5.873, 8.578], [8.235, 3.954, 14.513], [4.237, 7.427, 23.667], [0.713, 1.171, 19.498], [0.74, 10.242, 23.622], [5.982, 10.374, 19.531], [2.782, 1.345, 17.786], [0.739, 3.622, 22.132], [4.24, 8.873, 22.145], [5.833, 3.883, 18.019], [5.991, 5.037, 21.65], [9.345, 7.36, 15.361], [6.058, 8.858, 18.045], [7.848, 6.942, 16.532], [4.238, 3.621, 22.134], [7.757, 1.097, 19.645], [4.154, 1.128, 19.97], [5.991, 10.287, 21.66], [0.738, 4.987, 23.607], [7.737, 10.241, 23.621], [7.741, 4.988, 23.607], [2.489, 5.036, 21.651], [7.671, 3.795, 20.02], [5.811, 1.245, 18.056], [2.399, 0.022, 19.508], [7.736, 2.183, 23.663], [9.688, 6.035, 13.723], [7.736, 7.428, 23.665], [6.988, 2.538, 16.187], [5.988, 6.283, 23.237], [7.967, 7.89, 18.322], [4.237, 2.181, 23.665], [0.739, 8.875, 22.147], [7.633, 2.495, 18.06], [4.284, 2.486, 18.517], [2.49, 2.507, 21.85], [9.489, 7.76, 21.855], [7.739, 8.874, 22.146], [9.488, 10.287, 21.665], [5.99, 5.065, 19.611], [5.988, 7.76, 21.854], [2.488, 10.288, 21.663], [9.488, 6.282, 23.237], [9.487, 1.04, 23.246], [2.488, 6.283, 23.237], [0.792, 9.089, 19.878], [9.346, 5.077, 19.496], [0.739, 2.184, 23.662], [9.528, 0.072, 19.45], [5.988, 1.036, 23.244], [2.455, 9.346, 17.713], [2.465, 0.311, 16.033], [4.472, 7.238, 16.35], [4.215, 3.865, 20.083], [9.854, 6.854, 18.815], [6.625, 1.928, 13.62], [7.784, 9.112, 20.012], [9.488, 2.508, 21.851], [4.243, 10.239, 23.619], [2.113, 6.931, 18.58], [4.24, 4.987, 23.607], [4.178, 9.11, 19.917], [9.121, 3.935, 17.908], [2.959, 4.072, 17.848], [3.981, 7.927, 18.101], [9.49, 5.036, 21.649], [5.987, 2.508, 21.851], [7.737, 3.622, 22.132], [2.489, 7.762, 21.855], [9.172, 1.143, 17.52], [2.597, 5.205, 19.449], [2.489, 1.038, 23.245], [9.561, 9.189, 17.909], [0.739, 7.428, 23.666], [4.007, 10.397, 15.014], [0.763, 4.31, 19.813], [4.589, 4.913, 15.93], [1.815, 6.392, 12.906], [8.937, 1.394, 14.846], [10.4, 1.081, 12.939], [9.424, 0.109, 16.013], [8.628, 9.196, 15.203], [2.701, 4.654, 14.382], [0.606, 10.424, 15.59], [4.473, 6.311, 19.231], [4.895, 0.843, 12.559], [0.42, 7.48, 16.408], [0.716, 2.804, 17.535], [0.64, 7.986, 18.18], [7.506, 6.311, 19.44], [5.888, 8.94, 15.18]]}, "structure_after_r2SCAN": {"cell_angstrom": [10.5, 10.5, 29.0], "elements": "O Si Si O Si Si O O O O O O O O Si Si O Si O O Si O Si O O O O O O O O O Si Si Si Si O Si O O O O O O O O O Si Si Si O O Si O Si Si Si O O Si O Si O O O O O O O O Si O O O O Hf O Hf Hf O O Hf O O Hf O O O O O O O O O Hf O O O O Hf Hf O Hf Hf Hf O O Hf O Hf O O Hf Hf Hf O Hf O Hf Hf O Hf O O O O O O O O O O O O Hf O O Hf O O Hf Hf O O O O Sr Sr O Sr Al O O O O Sr O Sr Al O Sr", "tags": "00111101010010011110101010000111100000111001111110000100010111100000100121211221211121122222111212121221122221222221121211111112212111122221121211111111111111111", "positions_angstrom": [[3.792, 8.636, 7.72], [7.759, 6.128, 5.987], [8.872, 0.933, 8.914], [4.977, 8.924, 12.602], [10.298, 8.822, 8.829], [1.898, 9.545, 11.099], [2.529, 9.743, 5.791], [4.145, 5.151, 9.883], [0.84, 8.974, 7.594], [9.693, 7.347, 9.051], [9.82, 1.981, 8.123], [0.315, 0.647, 6.103], [0.567, 9.284, 10.179], [5.934, 2.507, 5.697], [5.158, 8.145, 8.462], [7.049, 2.461, 14.28], [8.591, 3.623, 11.872], [3.142, 1.216, 9.145], [4.001, 3.767, 11.892], [5.305, 6.587, 8.079], [1.528, 3.099, 13.873], [7.894, 6.068, 7.598], [4.821, 5.038, 11.334], [7.062, 10.428, 5.651], [8.805, 1.199, 10.421], [6.581, 5.103, 5.539], [7.075, 1.338, 7.849], [5.059, 8.904, 5.414], [7.426, 7.683, 5.578], [5.084, 8.18, 10.061], [2.735, 8.129, 11.275], [6.738, 3.031, 9.721], [7.586, 4.058, 10.653], [0.003, 4.905, 6.126], [1.467, 10.311, 6.876], [2.9, 5.617, 5.92], [6.392, 8.9, 7.719], [5.436, 4.038, 6.004], [1.583, 4.78, 11.231], [4.418, 6.417, 12.113], [5.931, 0.632, 10.504], [0.161, 3.307, 5.973], [8.515, 2.015, 5.8], [6.428, 4.998, 11.333], [1.62, 1.913, 14.932], [1.428, 10.06, 12.509], [2.728, 2.603, 9.886], [9.062, 4.29, 13.292], [6.038, 1.581, 9.284], [7.073, 1.446, 6.23], [10.377, 5.223, 7.725], [4.625, 1.343, 8.428], [3.629, 8.592, 6.084], [8.602, 4.975, 9.778], [6.535, 8.962, 6.08], [9.963, 1.967, 6.503], [4.356, 5.309, 8.344], [1.902, 2.419, 12.391], [9.2, 5.596, 5.405], [2.47, 3.486, 11.247], [2.949, 10.557, 10.306], [4.378, 7.985, 11.51], [9.108, 9.899, 8.47], [1.372, 5.433, 5.452], [4.016, 4.548, 5.333], [2.956, 5.472, 7.546], [5.168, 4.098, 7.62], [2.117, 0.875, 7.95], [-0.092, 3.455, 13.712], [3.246, 7.139, 5.512], [9.157, 5.873, 8.578], [7.906, 3.91, 14.351], [3.318, 6.913, 23.142], [-0.193, 0.644, 18.954], [-0.18, 9.727, 23.097], [5.065, 9.91, 18.999], [1.872, 0.849, 17.294], [-0.18, 3.107, 21.607], [3.32, 8.359, 21.62], [4.915, 3.439, 17.486], [5.072, 4.522, 21.125], [8.604, 7.155, 14.888], [5.176, 8.389, 17.557], [7.016, 6.646, 15.933], [3.319, 3.106, 21.609], [6.864, 0.59, 19.138], [3.281, 0.638, 19.405], [5.072, 9.772, 21.135], [-0.181, 4.473, 23.082], [6.817, 9.726, 23.096], [6.822, 4.474, 23.082], [1.57, 4.521, 21.126], [6.744, 3.274, 19.484], [4.954, 0.806, 17.498], [1.535, -0.486, 18.965], [6.817, 1.669, 23.138], [9.32, 5.896, 13.36], [6.817, 6.914, 23.14], [6.27, 2.382, 15.675], [5.069, 5.769, 22.712], [7.079, 7.396, 17.852], [3.318, 1.667, 23.14], [-0.18, 8.361, 21.622], [6.74, 2.034, 17.6], [3.362, 2.041, 17.955], [1.57, 1.992, 21.325], [8.57, 7.246, 21.33], [6.82, 8.36, 21.621], [8.568, 9.773, 21.14], [5.053, 4.58, 19.105], [5.069, 7.246, 21.329], [1.569, 9.773, 21.138], [8.569, 5.768, 22.712], [8.568, 0.525, 22.721], [1.569, 5.768, 22.712], [-0.081, 8.567, 19.345], [8.449, 4.559, 18.988], [-0.18, 1.669, 23.137], [8.631, -0.429, 18.936], [5.069, 0.522, 22.719], [1.696, 8.896, 17.144], [1.761, -0.102, 15.502], [3.708, 6.763, 15.826], [3.318, 3.355, 19.562], [8.956, 6.318, 18.267], [5.951, 2.546, 13.155], [6.865, 8.598, 19.51], [8.568, 1.994, 21.326], [3.324, 9.725, 23.094], [1.22, 6.452, 18.065], [3.32, 4.472, 23.082], [3.27, 8.606, 19.393], [8.267, 3.418, 17.422], [1.963, 3.536, 17.423], [3.097, 7.406, 17.557], [8.57, 4.521, 21.124], [5.068, 1.993, 21.326], [6.818, 3.108, 21.608], [1.57, 7.247, 21.33], [8.219, 0.675, 16.947], [1.676, 4.713, 18.944], [1.569, 0.524, 22.72], [8.647, 8.664, 17.472], [-0.18, 6.913, 23.141], [3.472, 10.134, 14.736], [-0.158, 3.81, 19.335], [4.599, 4.506, 15.205], [1.582, 6.338, 12.959], [8.144, 1.248, 14.194], [9.945, 0.99, 12.502], [8.582, -0.056, 15.347], [7.888, 8.973, 14.65], [2.381, 4.4, 14.182], [-0.201, 10.379, 15.091], [3.556, 5.824, 18.745], [4.476, 0.823, 12.505], [-0.331, 7.212, 15.929], [-0.149, 2.292, 16.957], [-0.262, 7.485, 17.747], [6.599, 5.773, 18.867], [5.237, 8.583, 14.976]]}, "run_times": ["melt and quench of 2 cells with the learned potential PET-MAD, 64 runs (161 atoms): 2,512 to 5,317 s each on 4 vCPUs (AMD EPYC, Intel Xeon).", "r²SCAN relaxation, 128 runs (161 atoms): 124 to 1,238 s each on 16 vCPUs (AMD EPYC, Intel Xeon).", "HSE06 single point, 4 runs (161 atoms): 548 to 778 s each on 16 vCPUs (AMD EPYC, Intel Xeon)."]}